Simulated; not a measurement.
{"formula": "CaAg2", "space_group": "Imma", "property": "orbital make-up of the electronic states", "method": {"name": "r²SCAN, with Löwdin's projections of the states", "program": "our DFT code", "known_error": "In our tests on 61 crystals, our DFT code and VASP agreed within 0.05 eV on a centre and 1 point on a share nine times in ten, but another choice of orbitals often changes a share by 10 to 60% of itself, and typically moves a centre by 0.1 eV, or by 0.3 for an early metal's d and 0.7 for a metal's p."}, "notes": ["Our DFT code projects the states on free atoms' orbitals, made orthogonal by Löwdin's method, and our own script averages over energy, so counts and shares are approximate.", "A shell's centre is the mean energy of the middle 80% of its filled states, over all its element's atoms, and its marks are the means around their 10% and 90% points. Its count includes its share of the bonds, so a formally empty shell has one too.", "Energies are from the Fermi level, and states are counted down to −12 eV. A shell may have gaps between its marks, so its centre is a mean and needn't be a level. Weight in a distant band can pull a mark far out, and the centre too.", "Densities of states are of both spins, and are converged to about 5%, except beside narrow peaks and in dips. Those at the Fermi level are averaged over about 0.1 eV, so beside a steep edge they take in its tail.", "The empty d shell of Ca is projected on for the shares, and not for the counts.", "The d shell of Ca is wide enough to take in part of the neighbours' states, so its weight at the Fermi level can be too high."], "caution": "Some of these results are doubtful; see the notes after them.", "values": {"filled_shells": {"Ag 4d": {"electrons_per_atom": 9.9, "centre_eV": -4.99, "lower_mark_eV": -5.9, "upper_mark_eV": -3.9}}, "states_at_the_fermi_level_per_eV_per_atom": 0.36, "mean_states_per_eV_per_atom_in_ranges_from_the_fermi_level": {"−1.5 to 0 eV": 0.3, "−0.3 to 0 eV": 0.32, "0 to 0.3 eV": 0.39, "0 to 1.5 eV": 0.56}, "shares_at_the_fermi_level_percent": {"Ca 3d": 33, "Ag 4d": 5, "the rest": 62}, "states_at_the_fermi_level_per_eV_per_atom_of_its_element": {"Ca 3d": 0.36, "Ag 4d": 0.026}}, "structure": {"cell": {"a": 4.697, "b": 7.239, "c": 8.12}, "sites": [["Ca", "4e", 0, 0.25, 0.0459], ["Ag", "8h", 0, 0.0508, 0.6627]], "relaxed_in": "r²SCAN", "starting_structure": "a calculated one from the Materials Project"}, "ground_state": {"method": "r²SCAN", "program": "our DFT code", "energy_above_hull_meV_per_atom": 0, "magnetic_order": "none"}, "notes_on_the_results": {"notes": ["Within 1.5 eV of the Fermi level the density of states, per eV and atom and averaged over about 0.1 eV, is highest (0.72) at +1.15 eV. Within 1.5 eV of the Fermi level it is lowest (0.24) at −1.40 eV.", "The rest of the states lies in shells that aren't named, such as most elements' outer s, or in no orbital, as between the atoms. At the Fermi level it is so large that the named shells are a poor description. Most metals' empty p shells aren't projected on, so their neighbours' counts and shares take in part of that weight.", "The remaining notes are on the crystal's structure and ground state.", "Learned potentials relaxed some other structures of this formula and put them higher, and DFT didn't calculate them, so one may still be lower."]}, "run_times": {"this_property": ["Our DFT code, r²SCAN single point with density of states, 2 runs (6 atoms, 9×9×9 k-mesh, 16×16×16 k-mesh for the density of states): 25 to 31 s each on 16 vCPUs (AMD EPYC).", "Of these, the runs added for the analysis of the shells used 8.3 vCPU-minutes.", "Of these, the runs added for the analysis of the Fermi level used 6.7 vCPU-minutes."]}}